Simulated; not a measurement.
{"formula": "BiAlS3", "space_group": "P2_1/c", "property": "spin–orbit splittings at the band edges", "method": {"name": "r²SCAN with spin–orbit coupling", "program": "dft", "known_error": "In our tests on 11 semiconductors with no atom heavier than tellurium, r²SCAN's split-off energies were typically 5% under the measured ones (in Carrier and Wei, arXiv:cond-mat/0403409), while its gaps are usually too narrow, and its spin splittings have had only one test against measurement (Sakano et al., arXiv:1205.3005)."}, "notes": ["The bands, and so the gap, were made self-consistent with spin–orbit coupling, with no atom moved.", "The crystal has an inversion, which with time reversal keeps every level twofold, so no band's spins are split.", "The ground state's gap with the coupling is from another run, whose band edges were sought in another way.", "Coordinates of k are in the reciprocal axes of the conventional cell.", "The remaining notes are on the crystal's structure and ground state.", "Without spin–orbit coupling, the gap in r²SCAN+rVV10 of a compound of Pb, Bi or Po can be far wider than the real one, as it is in PbTe and Bi₂Te₃.", "With spin–orbit coupling a gap in r²SCAN+rVV10 is usually too narrow, so it needn't be nearer the real one than the gap without."], "structure": {"cell": {"a": 8.259, "b": 6.113, "c": 10.241, "beta": 113.94}, "sites": [["Bi", "4e", 0.2001, 0.2395, 0.2179], ["Al", "4e", 0.4157, 0.736, 0.9403], ["S", "4e", 0.1366, 0.6571, 0.7703], ["S", "4e", 0.3059, 0.0842, 0.9775], ["S", "4e", 0.4667, 0.5604, 0.1517]], "relaxed_in": "r²SCAN+rVV10", "starting_structure": "a calculated one from the Alexandria database"}, "values": {"r²SCAN_gap_without_the_coupling_eV": 2.39, "r²SCAN_gap_with_the_coupling_eV": 1.91, "valence_top_at": "Γ", "conduction_bottom_at": "near k = (0.46, 0.42, 0.08)", "valence_spin_splitting_meV": 0, "valence_spin_splitting_coefficient_α_eV_Å": 0, "conduction_spin_splitting_meV": 0, "conduction_spin_splitting_coefficient_α_eV_Å": 0}, "ground_state": {"method": "r²SCAN+rVV10", "program": "dft", "energy_above_hull_meV_per_atom": 51, "magnetic_order": "none"}, "notes_on_the_results": {"notes": ["Without the coupling, neither edge is a threefold level that lies clear of the other bands, so no split-off energy is given."]}, "run_times": {"this_property": ["r²SCAN single point (20 atoms, 24 k-points): 15 s on 4 vCPUs (AMD EPYC).", "r²SCAN single point (20 atoms, 72 k-points): 9 s on 16 vCPUs (AMD EPYC).", "r²SCAN single point with band energies, 4 runs (20 atoms, 24 k-points): from 9 s (bands at 34 k-points) to 15 s (bands at 62 k-points) on 16 vCPUs (AMD EPYC), summing to 47 s.", "r²SCAN+SOC single point with band energies (20 atoms, 24 k-points, with a search for the band edges over many further k-points): 19 s on 16 vCPUs (AMD EPYC).", "Together these used 21 vCPU-minutes."]}}